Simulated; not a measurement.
{"formula": "SrIn2Se4", "space_group": "Cccm", "property": "lattice thermal conductivity", "of": {"temperature_K": 600}, "method": {"name": "the phonons' Boltzmann equation with three-phonon, four-phonon and isotope scattering, and wave-like tunnelling between branches, on forces from r²SCAN+rVV10", "program": "The DFT code, phono3py 4.13 and FourPhonon 1.3, with our own scripts for the force constants", "known_error": "In our test of r²SCAN near 300 K on 7 crystals with such strongly damped phonons, it was typically a factor of 1.4 from the measured value, and mostly too low."}, "notes": ["The crystal is taken as perfectly ordered, and any mixing of its elements on one kind of site, as in a solid solution, would usually lower the conductivity, and greatly if their masses differ widely.", "The conductivity is a mean over directions, for the perfect lattice as it is at 0 K, whether or not that survives to this temperature.", "The force constants were fitted to the forces in 100 randomly displaced supercells, with Born charges found by perturbation theory with r²SCAN.", "The strongest bonds set the cubic forces' share, which says little of a loosely held atom.", "The carriers' medians are weighted by the heat that each mode carries, and that of the free path needn't be the product of the other two. These medians follow whichever modes still carry the heat, so more scattering can raise them.", "Branches are counted from the lowest at each wavevector.", "The phonons' mesh has 630 wavevectors, and a listed mode's share of the heat is that of all its equivalent wavevectors together. The modes nearest Γ also stand for the longer waves that the mesh misses, so their shares, and those of the lowest frequencies, depend on the mesh.", "Tunnelling between branches is in the conductivity, and is left out of the shares of the heat and of the medians.", "An element's sites are numbered in the order in which the structure lists them.", "Wavevectors q are in the reciprocal axes of the conventional cell.", "The remaining notes are on the crystal's structure and ground state.", "The gap in r²SCAN+rVV10 is typically 20 to 30% too narrow, by our tests."], "caution": "Some of these results are doubtful; see the notes after them.", "structure": {"cell": {"a": 6.765, "b": 10.898, "c": 11.023}, "sites": [["Sr", "4a", 0, 0, 0.25], ["In", "8l", 0.003, 0.2725, 0], ["Se", "8k", 0.25, 0.25, 0.1805], ["Se", "8l", 0.2209, 0.9293, 0]], "relaxed_in": "r²SCAN+rVV10", "starting_structure": "a calculated one from the Alexandria database"}, "values": {"conductivity_W_per_m_K": 0.93, "conductivity_by_axis_W_per_m_K": {"a": 1.3, "b": 0.7, "c": 0.75}, "isotopically_pure_conductivity_W_per_m_K": 0.93, "conductivity_in_100_nm_grains_W_per_m_K": 0.77, "conductivity_by_axis_within_one_100_nm_grain_W_per_m_K": {"a": 1.1, "b": 0.6, "c": 0.62}, "frequency_below_which_heat_is_carried_in_100_nm_grains_cm-1": {"50%": 37, "90%": 100}, "percent_of_heat_by_the_lowest_three_branches_in_100_nm_grains": 57, "lattice_thermal_diffusivity_mm2_per_s": 0.66, "isochoric_heat_capacity_MJ_per_m3_K": 1.41, "heat_carriers": {"median_free_path_nm": 13, "median_speed_km_per_s": 1.7, "median_lifetime_ps": 6.9, "percent_of_heat_capacity_that_carries_half_the_heat": 1.2}, "frequency_below_which_heat_is_carried_cm-1": {"50%": 32, "90%": 90}, "percent_of_heat_by_frequency_cm-1": {"0 to 20": 21, "20 to 40": 41, "40 to 60": 15, "60 to 80": 11, "80 to 100": 4, "100 to 120": 3, "over 120": 5}, "percent_of_heat_by_branch": {"1": 18, "2": 24, "3": 23, "4": 4, "5": 5, "6": 1, "7 to 42": 25}, "modes_that_carry_the_most_heat": [{"branch": 3, "at": "q = (1/9, 0, 0)", "equivalent_wavevectors": 2, "frequency_cm-1": 23, "speed_km_per_s": 4.1, "lifetime_ps": 34, "percent_of_heat": 4.7}, {"branch": 3, "at": "q = (1/9, 1/7, 0)", "equivalent_wavevectors": 4, "frequency_cm-1": 26, "speed_km_per_s": 3.7, "lifetime_ps": 14, "percent_of_heat": 2.4}, {"branch": 3, "at": "q = (1/9, 0, 1/5)", "equivalent_wavevectors": 4, "frequency_cm-1": 28, "speed_km_per_s": 3.3, "lifetime_ps": 15, "percent_of_heat": 2.3}, {"branch": 3, "at": "q = (1/9, 1/7, 1/5)", "equivalent_wavevectors": 8, "frequency_cm-1": 30, "speed_km_per_s": 3.1, "lifetime_ps": 9.5, "percent_of_heat": 2.2}, {"branch": 2, "at": "q = (1/9, 1/7, 1/5)", "equivalent_wavevectors": 8, "frequency_cm-1": 20, "speed_km_per_s": 2.1, "lifetime_ps": 21, "percent_of_heat": 2.1}, {"branch": 3, "at": "q = (0, 0, 1/5)", "equivalent_wavevectors": 2, "frequency_cm-1": 20, "speed_km_per_s": 3.2, "lifetime_ps": 23, "percent_of_heat": 2.1}, {"branch": 2, "at": "q = (1/9, 0, 1/5)", "equivalent_wavevectors": 4, "frequency_cm-1": 18, "speed_km_per_s": 2.1, "lifetime_ps": 28, "percent_of_heat": 1.8}, {"branch": 3, "at": "q = (0, 1/7, 0)", "equivalent_wavevectors": 2, "frequency_cm-1": 14, "speed_km_per_s": 3.1, "lifetime_ps": 33, "percent_of_heat": 1.8}], "heat_capacity_weighted_anharmonic_linewidth_percent_of_frequency": 4.5, "cubic_forces_at_classical_thermal_displacements_percent_of_harmonic": 27, "four_phonon_percent_of_heat_carrying_phonons_scattering": 14, "tunnelling_percent_of_conductivity": 16}, "ground_state": {"method": "r²SCAN+rVV10", "program": "dft", "energy_above_hull_meV_per_atom": 9, "magnetic_order": "none"}, "notes_on_the_results": {"notes": ["The conductivity would be 16% higher without four-phonon scattering, and 1% lower in the relaxation-time approximation.", "Our own correction for the longest sound waves, which phono3py's mesh samples poorly, gives 10% of the conductivity.", "The grains' walls are taken to scatter every phonon. The conductivity in grains includes 0.14 W/(m K) of tunnelling, which was calculated again with the walls' scattering added to the modes' widths. The values by axis within one grain include tunnelling.", "Tunnelling isn't calculated again for the mean values without four-phonon scattering and with one isotope of each element, but is held at 0.14 W/(m K).", "By the fitted force constants, the lowest optical mode at Γ is 42 cm⁻¹, moving the atoms mostly along b, with 53% of its kinetic energy on Se (34% on Se2 and 19% on Se1) and 47% on In; and the lowest mode of the waves that double the cell, at q = (0, 0, 1/2), is 25 cm⁻¹, moving the atoms mostly along b, with 50% of its kinetic energy on Se (26% on Se2 and 24% on Se1), 39% on In and 11% on Sr. Under 40 cm⁻¹ the fit can be off by tens of cm⁻¹, and can hide a weak instability. A mode can be low because its atoms are heavy, so these shares needn't show which atom is held most loosely.", "At 600 K its phonons are strongly damped. Heat then also shifts their frequencies, which is left out, and can change the value by a third or more.", "A separate calculation of its harmonic spectrum, by frozen waves, found no imaginary mode at its own wavevectors.", "The remaining notes are on the crystal's structure and ground state.", "The crystal lies 9 meV per atom above another structure of this formula, one from the Materials Project in space group Fddd."]}, "run_times": {"this_property": ["Drawing of randomly displaced supercells: 2 s on 4 vCPUs (AMD EPYC).", "r²SCAN+rVV10 single point, 104 runs: from 6 s (42 atoms, 6 k-points) to 36 s (70 atoms, 2×2×2 k-mesh) on 16 vCPUs (AMD EPYC), summing to 34 min.", "r²SCAN DFPT permittivity and Born charges with their ground state (14 atoms, 48 k-points, further k-points of its own for the field's response): 27 s on 16 vCPUs (AMD EPYC).", "phono3py and FourPhonon, phonon Boltzmann transport with three-phonon scattering and randomly sampled four-phonon processes, after a fit of force constants to given forces (14 atoms, 630 three-phonon q-points): 5.1 min on 16 vCPUs (AMD EPYC).", "Together these used 11 vCPU-hours."]}}